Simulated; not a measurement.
{"material": "amorphous SiO₂/largely crystalline HfO₂ with an oxide layer of 75% Sc and 25% Gd", "family": "dipole layers between amorphous silica and largely crystalline hafnia", "design": {"dopant": "Sc", "codopant": "Gd", "share": 25}, "added_cations_1e14_per_cm2": {"Gd": 1.81, "Sc": 5.44}, "method": "Learned potentials made this structure. NEP89 quenched the two films, and PET-MAD relaxed them, and then, with every mass set to 25 u, melted the middle of the stack at 5000 K, held it at 3200 K for 4.5 ps, cooled it to 1400 K in 9 ps and then to 100 K, and relaxed it. r²SCAN in VASP at 420 eV (PAW, Γ point, dipole correction) then relaxed it for up to 12 steps, towards 0.12 eV/Å. Atoms tagged 0 stayed where the potentials put them, and those tagged 2 moved as one body. A threshold shift is the vacuum step of a blank, which is the same stack with a layer of HfO₂, less this stack's. The learned potential is poor for open 4f shells, so it melted Y in place of Gd, and only the DFT relaxation tells the two apart. There Gd is trivalent, with its 4f electrons held in the core, so their levels are left out of the gap. Our DFT code has no PAW file of Eu, Gd or Yb with 4f in the core, so VASP calculated these cells. The undoped ones are our DFT code's.", "check_against_measurements": "This method missed its check: for six elements, differences between mean shifts were 0.32 V off, where 0.25 was allowed and predicting no change gives 0.44. That supports a large change's direction, and not its size. The other quantities are unchecked. Measured with Gd alone, in other stacks: about −0.35 V from a cap of unknown dose, though +0.11 V without the gate's silicon overlayer (Caraveo-Frescas et al., Applied Physics Letters, 2012). Measured with Sc alone, in other stacks: −0.05 V for a whole film of its oxide, with fixed charge taken out (Adachi et al., ECS Transactions 11(4), 157, 2007).", "limits": "There is no silicon channel, gate metal or fixed charge, and the layer was put at the interface by hand. The potentials have no explicit long-range electrostatics. PET-MAD's energies favour large dipoles more than r²SCAN's do, so it probably exaggerates differences between layers. The slab's free faces can set its gap. The melt's height is fixed by an assumed volume for each oxide, which the added thickness mostly repeats.", "note": "This is one small glass. Its step scatters from glass to glass by 0.6 to 1.2 V, depending on the layer, so only the mean of many is a prediction. A state's shares are of its weight inside VASP's PAW spheres, and another division would give other shares.", "zero_of_the_shifts": "The blank only adds HfO₂ to HfO₂, which should shift nothing, yet its vacuum step lies 0.26 ± 0.05 V from that of the stack with no layer, for an unknown cause. So the zero of these shifts is unsure by about that much, and those from the blank were mostly more negative than the measured ones.", "threshold_shift_of_all_cells_V": {"mean": -0.302, "standard_error": 0.073, "cells": 128, "mean_from_the_stack_with_no_layer": -0.037}, "r2SCAN": {"vacuum_step_hafnia_less_silica_eV": -2.36, "slab_gap_eV": 3.96, "highest_filled_state_shares": {"Si": 0.01, "O": 0.97, "Hf": 0.0, "Sc": 0.02, "Gd": 0.0}, "lowest_empty_state_shares": {"Si": 0.0, "O": 0.15, "Hf": 0.84, "Sc": 0.01, "Gd": 0.0}, "threshold_shift_V": 0.385, "largest_force_left_eV_per_angstrom": 0.254, "dopants": {"Gd": {"effective_coordination_number": 5.58, "oxygen_bond_angstrom": 2.34, "share_of_its_oxygens_on_Si": 0.55, "share_of_its_oxygens_on_Hf": 0.45}, "Sc": {"effective_coordination_number": 4.54, "oxygen_bond_angstrom": 2.066, "share_of_its_oxygens_on_Si": 0.58, "share_of_its_oxygens_on_Hf": 0.42}}, "Si_O_Si_bridges": 40, "oxygens_on_one_Si": 16, "O_O_bonds": 0}, "structure_from_the_learned_potentials": {"cell_angstrom": [10.5, 10.5, 29.0], "elements": "Si Si O O O Si O Si Si O O Si O O Si O O O O O O Si O O Si Si Si Si O O O Si O O O O Si O Si O O O O O Si O O O Si O O Si O Si O O Si O O O Si O Si O O O O O Si O Si O O O O Hf O Hf O Hf O O Hf O Hf Hf O O Hf O O O Hf O Hf O Hf O O O Hf O Hf O Hf Hf O Hf O O O O O O O O O O O O Hf O O O O Hf Hf O O Hf O O O Hf Hf Hf O Hf O O Hf O O O O O Sc Sc O O O Sc O Gd O O O Sc Sc O Sc O Gd O", "tags": "01101100010001111011011010111101100111011111110010010011101000001100010021211111222212222112121221111122111221211121212122121212122221222111221111111111111111111111", "positions_angstrom": [[5.265, 9.789, 6.324], [7.467, 5.872, 9.397], [0.616, 1.976, 17.819], [4.364, 3.748, 6.729], [0.491, 4.458, 11.358], [1.754, 2.879, 14.732], [2.082, 4.79, 7.38], [4.171, 7.804, 8.338], [0.012, 1.104, 7.051], [5.251, 9.482, 10.885], [4.382, 6.175, 8.057], [0.307, 8.926, 6.06], [2.952, 1.602, 7.534], [8.8, 0.324, 11.089], [8.957, 9.214, 11.26], [9.21, 2.517, 12.496], [7.995, 3.519, 14.591], [5.263, 8.869, 7.702], [2.025, 3.842, 13.467], [8.918, 10.232, 15.378], [6.665, 4.502, 8.85], [6.08, 8.103, 11.27], [1.8, 2.916, 9.275], [0.81, 10.486, 6.163], [10.318, 6.324, 16.295], [8.231, 9.89, 6.297], [1.035, 4.967, 12.787], [5.606, 7.434, 14.207], [4.914, 2.94, 13.758], [2.87, 9.364, 12.163], [0.596, 0.721, 8.549], [9.409, 3.358, 13.875], [0.127, 2.502, 14.774], [3.448, 6.298, 5.688], [4.139, 8.991, 5.398], [6.441, 7.003, 10.076], [3.81, 10.272, 11.172], [7.672, 2.471, 10.189], [2.056, 1.378, 8.867], [9.934, 8.881, 12.491], [9.246, 8.494, 9.851], [2.462, 3.581, 16.05], [8.661, 5.527, 10.472], [6.798, 1.513, 12.471], [10.293, 5.358, 10.201], [4.243, 1.034, 12.126], [1.498, 8.148, 5.269], [10.365, 4.466, 8.856], [8.136, 1.71, 11.562], [6.758, 9.815, 5.638], [2.825, 8.132, 7.479], [6.267, 3.165, 9.721], [8.307, 6.558, 8.149], [2.994, 7.885, 5.872], [3.638, 7.848, 9.876], [2.924, 0.429, 9.924], [5.325, 2.246, 12.388], [8.932, 0.849, 6.688], [9.53, 7.338, 15.331], [9.318, 9.075, 5.37], [3.603, 5.219, 6.949], [0.397, 2.699, 6.941], [4.455, 2.186, 7.336], [5.073, 0.924, 6.499], [5.413, 3.293, 11.116], [0.656, 6.712, 10.126], [5.297, 2.321, 8.735], [10.45, 8.149, 7.478], [1.056, 3.74, 8.05], [1.825, 6.352, 12.693], [9.045, 8.014, 8.308], [8.076, 9.159, 7.73], [2.042, 5.74, 23.672], [9.269, 5.041, 16.507], [9.038, 5.74, 23.668], [8.938, 8.542, 18.471], [5.56, 4.669, 20.024], [3.693, 6.098, 19.606], [9.032, 7.186, 19.943], [7.231, 0.789, 19.58], [9.031, 2.93, 23.728], [2.037, 0.489, 23.678], [0.289, 1.781, 23.306], [0.293, 0.528, 21.722], [9.221, 3.403, 18.028], [9.044, 9.619, 22.208], [9.042, 0.491, 23.679], [0.288, 3.254, 21.919], [3.79, 7.029, 23.304], [4.137, 7.844, 14.827], [7.322, 4.43, 18.08], [5.539, 8.179, 23.731], [7.315, 5.906, 19.607], [5.535, 0.489, 23.664], [2.158, 8.818, 17.99], [7.297, 0.522, 21.721], [2.041, 4.367, 22.2], [9.03, 4.655, 19.995], [6.789, 8.444, 14.596], [2.105, 4.677, 20.087], [5.494, 3.343, 18.412], [5.624, 9.849, 20.023], [9.035, 4.365, 22.202], [7.276, 5.776, 21.722], [0.272, 5.981, 19.623], [3.797, 0.8, 19.616], [9.016, 1.921, 19.524], [5.533, 4.369, 22.204], [2.042, 2.932, 23.728], [0.442, 4.49, 18.262], [2.04, 8.182, 23.73], [5.812, 5.992, 14.961], [2.058, 1.951, 19.868], [6.672, 1.768, 17.872], [7.294, 8.5, 21.919], [1.905, 9.545, 16.156], [5.535, 5.737, 23.682], [5.478, 3.769, 16.38], [3.778, 0.52, 21.716], [10.362, 7.149, 17.799], [5.54, 9.611, 22.201], [5.532, 2.93, 23.728], [8.977, 9.893, 20.046], [3.791, 8.496, 21.911], [7.288, 9.828, 17.951], [3.785, 1.78, 23.298], [2.135, 3.343, 18.352], [3.787, 3.244, 21.903], [5.463, 7.172, 19.849], [7.289, 7.029, 23.306], [0.293, 8.5, 21.909], [0.294, 5.777, 21.717], [7.282, 3.25, 21.909], [0.294, 0.769, 19.567], [0.292, 7.033, 23.3], [2.041, 9.618, 22.202], [3.794, 5.773, 21.72], [5.548, 8.541, 18.424], [3.822, 2.132, 17.985], [1.983, 9.912, 19.865], [7.285, 1.783, 23.3], [9.045, 8.179, 23.731], [5.496, 1.923, 20.011], [3.903, 9.861, 18.152], [1.952, 7.201, 19.456], [3.873, 7.382, 17.748], [2.085, 7.598, 11.156], [8.743, 8.636, 14.147], [8.851, 1.915, 16.702], [2.515, 1.452, 14.73], [10.154, 4.806, 13.699], [7.172, 4.784, 15.826], [0.057, 9.877, 18.016], [3.332, 9.869, 14.494], [5.428, 7.344, 12.564], [7.257, 7.312, 18.056], [5.269, 0.521, 15.487], [10.429, 0.718, 16.218], [4.397, 2.294, 15.525], [3.728, 4.764, 18.095], [7.219, 0.638, 16.219], [1.405, 6.16, 16.02], [3.523, 5.836, 15.972], [7.521, 8.642, 11.835]]}, "structure_after_r2SCAN": {"cell_angstrom": [10.5, 10.5, 29.0], "elements": "Si Si O O O Si O Si Si O O Si O O Si O O O O O O Si O O Si Si Si Si O O O Si O O O O Si O Si O O O O O Si O O O Si O O Si O Si O O Si O O O Si O Si O O O O O Si O Si O O O O Hf O Hf O Hf O O Hf O Hf Hf O O Hf O O O Hf O Hf O Hf O O O Hf O Hf O Hf Hf O Hf O O O O O O O O O O O O Hf O O O O Hf Hf O O Hf O O O Hf Hf Hf O Hf O O Hf O O O O O Sc Sc O O O Sc O Gd O O O Sc Sc O Sc O Gd O", "tags": "01101100010001111011011010111101100111011111110010010011101000001100010021211111222212222112121221111122111221211121212122121212122221222111221111111111111111111111", "positions_angstrom": [[5.265, 9.789, 6.324], [7.474, 5.864, 9.382], [0.452, 1.887, 17.56], [4.364, 3.748, 6.729], [0.542, 4.492, 11.302], [1.618, 2.85, 14.577], [2.082, 4.79, 7.38], [4.171, 7.804, 8.338], [0.012, 1.104, 7.051], [5.304, 9.52, 10.785], [4.382, 6.175, 8.057], [0.307, 8.926, 6.06], [2.952, 1.602, 7.534], [8.824, 0.303, 11.016], [8.982, 9.213, 11.211], [9.227, 2.555, 12.29], [7.878, 3.506, 14.314], [5.263, 8.869, 7.702], [2.008, 3.9, 13.419], [8.801, 10.118, 15.171], [6.665, 4.502, 8.85], [6.088, 8.131, 11.194], [1.801, 2.916, 9.278], [0.81, 10.486, 6.163], [10.128, 6.21, 16.014], [8.231, 9.89, 6.297], [1.018, 5.022, 12.737], [5.495, 7.481, 14.098], [4.915, 2.937, 13.677], [2.893, 9.372, 12.062], [0.596, 0.721, 8.549], [9.334, 3.373, 13.686], [0.01, 2.477, 14.571], [3.448, 6.298, 5.688], [4.139, 8.991, 5.398], [6.464, 7.014, 10.041], [3.851, 10.277, 11.08], [7.673, 2.414, 10.068], [2.056, 1.378, 8.867], [9.97, 8.856, 12.419], [9.248, 8.465, 9.837], [2.256, 3.507, 15.935], [8.661, 5.524, 10.472], [6.828, 1.478, 12.389], [10.29, 5.376, 10.173], [4.276, 1.03, 12.043], [1.498, 8.148, 5.269], [10.365, 4.466, 8.856], [8.143, 1.69, 11.442], [6.758, 9.815, 5.638], [2.825, 8.132, 7.479], [6.28, 3.161, 9.684], [8.307, 6.558, 8.149], [2.994, 7.885, 5.872], [3.663, 7.86, 9.876], [2.935, 0.417, 9.876], [5.359, 2.23, 12.327], [8.932, 0.849, 6.688], [9.299, 7.179, 15.046], [9.318, 9.075, 5.37], [3.603, 5.219, 6.949], [0.397, 2.699, 6.941], [4.455, 2.186, 7.336], [5.073, 0.924, 6.499], [5.471, 3.31, 11.095], [0.642, 6.736, 10.083], [5.297, 2.321, 8.735], [10.45, 8.149, 7.478], [1.056, 3.74, 8.05], [1.811, 6.408, 12.696], [9.045, 8.014, 8.308], [8.076, 9.159, 7.73], [1.848, 5.741, 23.338], [9.104, 4.916, 16.247], [8.844, 5.741, 23.335], [8.743, 8.495, 18.168], [5.383, 4.66, 19.731], [3.483, 6.092, 19.296], [8.831, 7.158, 19.638], [7.046, 0.756, 19.254], [8.837, 2.931, 23.394], [1.843, 0.49, 23.344], [0.095, 1.782, 22.972], [0.099, 0.529, 21.389], [9.028, 3.306, 17.716], [8.85, 9.62, 21.875], [8.849, 0.492, 23.346], [0.094, 3.255, 21.586], [3.596, 7.031, 22.971], [4.009, 7.814, 14.7], [7.152, 4.373, 17.813], [5.346, 8.18, 23.398], [7.129, 5.883, 19.295], [5.341, 0.49, 23.331], [1.973, 8.782, 17.724], [7.104, 0.523, 21.388], [1.847, 4.368, 21.867], [8.832, 4.64, 19.706], [6.625, 8.536, 14.536], [1.901, 4.677, 19.789], [5.323, 3.326, 18.155], [5.427, 9.829, 19.7], [8.841, 4.366, 21.869], [7.082, 5.777, 21.388], [0.058, 5.927, 19.303], [3.629, 0.767, 19.299], [8.828, 1.865, 19.225], [5.339, 4.37, 21.871], [1.848, 2.933, 23.395], [0.233, 4.381, 18.017], [1.846, 8.183, 23.397], [5.74, 6.016, 14.754], [1.891, 1.905, 19.588], [6.486, 1.75, 17.56], [7.1, 8.501, 21.586], [1.661, 9.565, 15.916], [5.341, 5.738, 23.349], [5.237, 3.834, 16.161], [3.584, 0.521, 21.383], [10.11, 7.049, 17.501], [5.347, 9.612, 21.868], [5.338, 2.931, 23.395], [8.778, 9.857, 19.737], [3.597, 8.497, 21.578], [7.106, 9.788, 17.668], [3.591, 1.781, 22.964], [1.949, 3.296, 18.093], [3.593, 3.245, 21.57], [5.266, 7.149, 19.535], [7.095, 7.03, 22.973], [0.099, 8.501, 21.576], [0.1, 5.778, 21.384], [7.088, 3.251, 21.576], [0.113, 0.723, 19.265], [0.099, 7.034, 22.966], [1.848, 9.619, 21.869], [3.6, 5.774, 21.387], [5.354, 8.503, 18.116], [3.664, 2.095, 17.709], [1.812, 9.88, 19.568], [7.092, 1.784, 22.967], [8.851, 8.181, 23.398], [5.323, 1.895, 19.715], [3.712, 9.819, 17.847], [1.722, 7.166, 19.122], [3.674, 7.344, 17.482], [2.067, 7.617, 11.104], [8.586, 8.564, 13.933], [8.692, 1.833, 16.417], [2.404, 1.448, 14.518], [10.104, 4.818, 13.586], [7.007, 4.724, 15.569], [-0.114, 9.784, 17.771], [3.222, 9.851, 14.302], [5.373, 7.404, 12.46], [7.057, 7.273, 17.76], [5.092, 0.461, 15.274], [10.321, 0.601, 15.964], [4.242, 2.236, 15.385], [3.539, 4.715, 17.862], [7.072, 0.536, 15.914], [1.223, 6.069, 15.783], [3.386, 5.733, 15.686], [7.54, 8.636, 11.82]]}, "run_times": ["melt and quench of 2 cells with the learned potential PET-MAD, 64 runs (164 atoms): 2,049 to 6,253 s each on 4 vCPUs (AMD EPYC, Intel Xeon).", "r²SCAN relaxation in VASP, 128 runs (164 atoms): 1,185 to 4,456 s each on 16 vCPUs (AMD EPYC, Intel Xeon).", "HSE06 single point in VASP, 4 runs (164 atoms): 1,251 to 1,996 s each on 16 vCPUs (AMD EPYC, Intel Xeon)."]}